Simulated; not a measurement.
{"formula": "Sc4Ru2PdGa", "space_group": "R-3m", "property": "optical response and colour of a metal", "method": {"name": "r²SCAN", "program": "dft", "known_error": "In our tests on 21 metals, its reflectance near 633 nm missed the measured one by 4 percentage points in the median, but by 19 to 28 in copper, TiN and AuAl₂, and in an earlier test by 38 in VN."}, "notes": ["The spectrum is that of independent particles, without local fields or spin–orbit coupling. The free electrons' damping isn't calculated, but taken as 0.1 eV. The transitions between bands are smeared by 0.1 eV, and their lifetimes, which would smooth peaks and dips, are left out.", "A reflectance is a flat surface's at normal incidence, and the colour is that of its mirror reflection in daylight. They and ε are means over polarisations. The film is free-standing and has that mean ε, and the sunlight is AM1.5G. The sphere is far smaller than the wavelength, and a value for a range is a mean over photon energy. The dip is the lowest clear local minimum from 390 to 750 nm, and its place is only rough.", "The lowest plasmon is taken as the first energy at which ε₁ rises through zero with an ε₂ under 2, or under 5 if that zero is sharp. The strongest peak of energy loss can lie far higher. Over 8 eV ε₁ often grazes zero, so the plasmon can be many eV wide, and another zero could have counted. Its energy hasn't been tested against measurement."], "structure": {"cell": {"a": 4.584, "c": 22.604}, "sites": [["Sc", "6c", 0, 0, 0.1233], ["Sc", "6c", 0, 0, 0.374], ["Ru", "6c", 0, 0, 0.2487], ["Pd", "3a", 0, 0, 0], ["Ga", "3b", 0, 0, 0.5]], "relaxed_in": "r²SCAN", "starting_structure": "a calculated one from the Alexandria database"}, "values": {"unscreened_plasma_energy_of_free_electrons_eV": 3.89, "least_unscreened_plasma_energy_over_polarisations_eV": 3.75, "polarisation_of_plasmon_and_onset": "none, as they are those of the mean ε", "lowest_plasmon_eV": 13.19, "interband_onset_eV": null, "reflectance_percent": {"450 nm": 41, "550 nm": 46, "633 nm": 42, "650 nm": 42}, "permittivity_at_633_nm": {"ε1": 1.6, "ε2": 11}, "dip_in_reflectance": {"wavelength_nm": 450, "reflectance_percent": 41}, "interband_ε2": {"0.5 eV": 127, "0.75 eV": 69, "1 eV": 39, "1.25 eV": 20, "1.5 eV": 14, "2 eV": 11, "3 eV": 13, "5 eV": 10}, "colour_CIELAB": {"L*": 72, "a*": -4, "b*": 3, "C*": 5}, "sunlight_absorbed_by_an_opaque_piece_percent": 42, "daylight_through_a_10_nm_film_percent": 33, "width_of_hyperbolic_range_eV": 0.0, "absorption_of_a_small_sphere_in_water_um2_per_um3": {"400 to 700 nm": 17, "700 to 1350 nm": 7.1}, "mean_interband_ε2_from_800_to_2500_nm": 47}, "ground_state": {"method": "r²SCAN", "program": "dft", "energy_above_hull_meV_per_atom": 58, "magnetic_order": "none"}, "notes_on_the_results": {"notes": ["The free electrons' plasma energy is 3.89 eV (4.0 across c and 3.7 along c). The mean ε₁ first rises through zero at 1.87 eV, but with an ε₂ of 11 that is too damped to count as a plasmon. The lowest zero that is sharp, or has little loss, is the plasmon at 13.19 eV.", "Up to 8 eV, the mean ε₂ of the transitions between bands has local peaks of 129 at 0.4 eV and 15 at 4.5 eV. It is already over 1 at 0.3 eV, the lowest energy that is looked at, so no onset is given. A clear window, in which it stays under 1 just above the plasmon, is looked for only where the plasmon lies under 5 eV.", "At 633 nm, depending on the polarisation, it reflects 43% across c and 39% along c, a contrast of 4 points.", "Between 0.5 and 5 eV, a small sphere of it in water absorbs with its most prominent peak at 1.78 eV, where its cross-section for each volume is 18 μm² per μm³ and ε is −3.2 + 9.3i for the polarisation that absorbs most. By 5 eV that cross-section has risen further, to 51. The sphere's plasmon needs ε₁ near −3.5 and a small ε₂."]}, "run_times": {"this_property": ["r²SCAN single point with independent-particle optics (8 atoms, 500 k-points, 130 bands, k·p interpolation between the k-points): 89 s on 4 vCPUs (Intel Xeon)."]}}